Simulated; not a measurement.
{"formula": "Ba12SrCa3Ru8O36", "space_group": "P-3m1", "property": "Bader charges", "method": {"name": "r²SCAN, with Bader's analysis of the density", "program": "our DFT code", "known_error": "In our tests on over 100 crystals, our DFT code's and VASP's mean charges of an element differed by 0.01 e in the median, and by about 0.3 e at most, in perchlorates, where our DFT code's match a calculation with all the electrons."}, "notes": ["A Bader charge is not an oxidation state: in a salt it's usually smaller, and in an alloy it also counts how the atoms share the space.", "Our own script averages the atoms' charges, and gives any maximum of the density on a bond between two like atoms of a non-metal or metalloid to those atoms.", "The remaining notes are on the crystal's structure and ground state.", "r²SCAN can choose the wrong magnetic order, or give one to a crystal that really has none."], "caution": "The crystal's structure or ground state is in some doubt; see the notes after the results.", "values": {"mean_charges_e": {"Ba": 1.62, "Sr": 1.6, "Ca": 1.56, "Ru": 2.05, "O": -1.17}, "mean_basin_volumes_Å3": {"Ba": 23.5, "Sr": 15.6, "Ca": 10.5, "Ru": 9.6, "O": 13.6}}, "structure": {"cell": {"a": 5.91, "c": 29.645}, "sites": [["Ba", "2c", 0, 0, 0.1307], ["Ba", "2c", 0, 0, 0.377], ["Ba", "2d", "1/3", "2/3", 0.0614], ["Ba", "2d", "1/3", "2/3", 0.2078], ["Ba", "2d", "1/3", "2/3", 0.5469], ["Ba", "2d", "1/3", "2/3", 0.6992], ["Sr", "1a", 0, 0, 0], ["Ca", "1b", 0, 0, 0.5], ["Ca", "2c", 0, 0, 0.2539], ["Ru", "2d", "1/3", "2/3", 0.332], ["Ru", "2d", "1/3", "2/3", 0.422], ["Ru", "2d", "1/3", "2/3", 0.824], ["Ru", "2d", "1/3", "2/3", 0.9147], ["O", "6i", 0.178, 0.822, 0.2981], ["O", "6i", 0.178, 0.822, 0.4559], ["O", "6i", 0.1782, 0.8218, 0.79], ["O", "6i", 0.1771, 0.8229, 0.9473], ["O", "6i", 0.4845, 0.5155, 0.377], ["O", "6i", 0.4853, 0.5147, 0.8688]], "relaxed_in": "r²SCAN", "starting_structure": "a calculated one from the Materials Project"}, "ground_state": {"method": "r²SCAN", "program": "our DFT code", "energy_above_hull_meV_per_atom": 0, "magnetic_order": "antiferromagnetic"}, "notes_on_the_results": {"notes": ["The remaining notes are on the crystal's structure and ground state.", "Without a U, the gap in r²SCAN of a compound with moments on an open d shell can be several times too narrow.", "The ground state leaves out spin–orbit coupling, which is strong on Ru, and can change or remove the moments, and with them the order and any gap."]}, "run_times": {"this_property": ["Our DFT code, r²SCAN single point with Bader charges (60 atoms, 96 k-points, spin-polarised): 7.5 min on 16 vCPUs (Intel Xeon)."]}}